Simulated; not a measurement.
{"material": "amorphous Sc₀.₆Sn₀.₄O₁.₇ on 4H-SiC", "family": "amorphous insulators on GaN and silicon carbide", "design": {"channel": "4H-SiC", "host": "Sc", "guest": "Sn", "share": 0.4, "nitrogen": 0}, "what": "one cell of amorphous Sc₀.₆Sn₀.₄O₁.₇", "formula": "Sc24Sn16O68", "method": "Quenched from the melt with the learned potential PET-MAD, which also gave the vibrations, and relaxed with its cell in r²SCAN (our DFT code). The gap with vibrations is from one snapshot, so its difference from the gap at rest is noisy. A gap is at Γ. It passes over one filled level for every 20 anions, and up to as many empty ones that are spread over fewer than ten atoms. The optical permittivity is from r²SCAN in VASP.", "check_against_measurements": {"summary": "Barriers for holes were compared with 18 photoemission values from three groups, mostly of simple oxides on GaN. A change of insulator within one group's values was 0.63 eV off, against 1.03 eV for predicting no change, but among the metal oxides alone it was hardly better than predicting no change. Barriers for electrons failed the same check (1.6 eV off, no better than no change), and oxynitrides, the interface's own dipole and the other properties are unchecked.", "properties": {"barrier for holes": {"bar": "missed, with an error in a change of 0.63 eV, where 0.5 was allowed and predicting no change gives 1.03", "least_change_taken_as_resolved": "0.65 eV"}}, "failed": {"barrier for electrons": "an error in a change of 1.63 eV, against a bar of 0.50 and 1.60 for predicting no change"}}, "known_limit": "Against 12 measured cases on GaN and SiC, ten of this method's conduction edges were within about 0.8 eV, as often high as low. MgO's was about 3 eV too low, and that of an oxide of Al and Ti 1.5 eV too high. So a change in the barrier for electrons between insulators was no better than predicting none.", "caveats": ["By our own rule, a cell is partly crystallised if its cations' strongest Bragg peak is over half a perfect crystal's. Glassy ones have 0.15 to 0.4 of it, and some lie between.", "The hybrid's gaps of these glasses can miss those of real films by about 2 eV either way. Silica's is 9.9 eV against a measured 8.9 (Afanas'ev and Stesmans, 2000), and MgO's barriers on GaN are 2.3 eV for holes and 0.1 for electrons, against a measured 1.2 and 2.8 (Supardan and colleagues, 2019)."], "quench_ps": 14.4, "partly_crystallised": false, "density_g_cm3": 4.657, "optical_permittivity_zz": 3.875, "gap_ev": {"r2scan": 2.815, "hse06": 3.845, "dielectric_dependent_pbe0": 4.665, "dielectric_dependent_pbe0_with_vibrations": 4.494}, "cations": {"Sc": {"anions_around": 5.708, "median_bond_angstrom": 2.109}, "Sn": {"anions_around": 5.5, "median_bond_angstrom": 2.054}}, "largest_force_left_ev_angstrom": 0.027, "structure_from_learned_potential": {"lattice_angstrom": [[11.314, 0.0, 0.0], [0.0, 11.314, 0.0], [0.0, 0.0, 11.314]], "sites_fractional": [["Sn", 0.0443, 0.6592, 0.4983], ["O", 0.3701, 0.4031, 0.8412], ["O", 0.7653, 0.7431, 0.2887], ["Sn", 0.7389, 0.0801, 0.9015], ["Sc", 0.5601, 0.7121, 0.6162], ["Sn", 0.2655, 0.3102, 0.7405], ["O", 0.8854, 0.7025, 0.5626], ["Sc", 0.8325, 0.8298, 0.4371], ["Sc", 0.5685, 0.5735, 0.0974], ["O", 0.5922, 0.5044, 0.2602], ["Sc", 0.61, 0.3286, 0.3019], ["O", 0.4057, 0.8177, 0.9412], ["O", 0.5671, 0.0226, 0.9324], ["Sc", 0.2103, 0.0584, 0.081], ["Sc", 0.964, 0.9441, 0.9884], ["Sc", 0.8087, 0.3688, 0.0529], ["Sn", 0.519, 0.5019, 0.7837], ["O", 0.411, 0.5971, 0.6713], ["Sc", 0.6241, 0.9644, 0.5618], ["O", 0.8903, 0.8042, 0.0758], ["O", 0.849, 0.9459, 0.847], ["O", 0.4957, 0.2828, 0.4601], ["O", 0.2129, 0.6103, 0.5025], ["Sn", 0.4382, 0.4526, 0.5216], ["O", 0.9786, 0.2322, 0.6048], ["O", 0.9699, 0.0513, 0.4541], ["Sc", 0.1967, 0.0079, 0.7391], ["O", 0.1558, 0.013, 0.2692], ["O", 0.4922, 0.5804, 0.9318], ["O", 0.8016, 0.0221, 0.0607], ["O", 0.6518, 0.796, 0.4883], ["O", 0.7411, 0.1001, 0.5148], ["O", 0.154, 0.4562, 0.9696], ["O", 0.3683, 0.9727, 0.1543], ["Sn", 0.4108, 0.1389, 0.5338], ["O", 0.8154, 0.9154, 0.6061], ["O", 0.7844, 0.1571, 0.7427], ["O", 0.2347, 0.6666, 0.0777], ["O", 0.236, 0.2341, 0.0875], ["Sc", 0.3279, 0.6156, 0.2429], ["O", 0.1154, 0.266, 0.8098], ["O", 0.8265, 0.9621, 0.3067], ["O", 0.7248, 0.5218, 0.0164], ["Sn", 0.1073, 0.1397, 0.3885], ["Sc", 0.9315, 0.8292, 0.7236], ["O", 0.6866, 0.1706, 0.2518], ["O", 0.9666, 0.5979, 0.9894], ["Sn", 0.0727, 0.5381, 0.1166], ["O", 0.778, 0.3858, 0.2283], ["Sc", 0.6729, 0.257, 0.6081], ["O", 0.6901, 0.2276, 0.9981], ["O", 0.8662, 0.6789, 0.8006], ["Sc", 0.0761, 0.283, 0.0002], ["O", 0.1262, 0.8841, 0.0881], ["O", 0.7721, 0.5344, 0.462], ["Sn", 0.8194, 0.1323, 0.3569], ["O", 0.9838, 0.3832, 0.1208], ["O", 0.9113, 0.3073, 0.9153], ["O", 0.3151, 0.1459, 0.6956], ["O", 0.7796, 0.3849, 0.6833], ["O", 0.5531, 0.8702, 0.699], ["O", 0.0213, 0.8148, 0.4115], ["Sc", 0.3351, 0.9542, 0.3313], ["O", 0.5231, 0.6, 0.4804], ["O", 0.6515, 0.7598, 0.0502], ["O", 0.0833, 0.7199, 0.6668], ["O", 0.5353, 0.3801, 0.6591], ["O", 0.2321, 0.6556, 0.8407], ["Sc", 0.1885, 0.4373, 0.4148], ["Sc", 0.451, 0.9453, 0.8162], ["Sc", 0.8085, 0.6759, 0.9724], ["Sn", 0.8676, 0.409, 0.3756], ["O", 0.4735, 0.7072, 0.1928], ["O", 0.2814, 0.3755, 0.5785], ["Sc", 0.0437, 0.6152, 0.8318], ["Sn", 0.9383, 0.3258, 0.746], ["O", 0.4755, 0.9956, 0.4451], ["Sc", 0.5874, 0.1309, 0.1159], ["O", 0.5484, 0.1151, 0.6453], ["Sc", 0.261, 0.7033, 0.6681], ["O", 0.0379, 0.659, 0.242], ["O", 0.0343, 0.9864, 0.6918], ["O", 0.1925, 0.4814, 0.2365], ["Sc", 0.3124, 0.5332, 0.9663], ["Sn", 0.7565, 0.8751, 0.1651], ["O", 0.9897, 0.4927, 0.7138], ["Sc", 0.3233, 0.3372, 0.2013], ["O", 0.7415, 0.3007, 0.4413], ["O", 0.4836, 0.2559, 0.1913], ["O", 0.5977, 0.9558, 0.1841], ["O", 0.0577, 0.8188, 0.8757], ["O", 0.269, 0.7908, 0.3125], ["O", 0.2127, 0.2729, 0.3496], ["O", 0.6517, 0.6033, 0.718], ["Sn", 0.4924, 0.8507, 0.0916], ["O", 0.3931, 0.4882, 0.1193], ["O", 0.0139, 0.4869, 0.4385], ["O", 0.256, 0.0685, 0.4714], ["Sc", 0.6562, 0.6291, 0.367], ["Sn", 0.2205, 0.8037, 0.9528], ["Sc", 0.8149, 0.56, 0.655], ["O", 0.9582, 0.2462, 0.3371], ["O", 0.0512, 0.1011, 0.0145], ["O", 0.2555, 0.9874, 0.9076], ["Sn", 0.8981, 0.0741, 0.6206], ["O", 0.3044, 0.8739, 0.7025], ["O", 0.3608, 0.468, 0.3634], ["Sn", 0.103, 0.8214, 0.253]]}, "structure_after_r2scan": {"lattice_angstrom": [[11.294, -0.587, 0.155], [-0.587, 11.061, -0.0], [0.155, -0.0, 11.639]], "sites_fractional": [["Sn", 0.0256, 0.661, 0.5053], ["O", 0.3458, 0.4119, 0.8247], ["O", 0.776, 0.7751, 0.2853], ["Sn", 0.761, 0.0802, 0.9186], ["Sc", 0.5994, 0.7063, 0.606], ["Sn", 0.2341, 0.3203, 0.7232], ["O", 0.8664, 0.6785, 0.5853], ["Sc", 0.845, 0.8693, 0.4325], ["Sc", 0.568, 0.5501, 0.0953], ["O", 0.6053, 0.5043, 0.2541], ["Sc", 0.5857, 0.3318, 0.3199], ["O", 0.4232, 0.797, 0.9136], ["O", 0.5997, 0.9742, 0.9038], ["Sc", 0.2372, 0.0604, 0.0729], ["Sc", 0.9885, 0.9439, 0.9822], ["Sc", 0.7995, 0.34, 0.0697], ["Sn", 0.5076, 0.502, 0.7722], ["O", 0.4226, 0.6012, 0.6497], ["Sc", 0.5883, 0.9611, 0.5318], ["O", 0.9313, 0.8247, 0.114], ["O", 0.8621, 0.9406, 0.8617], ["O", 0.4623, 0.2819, 0.4611], ["O", 0.2026, 0.6385, 0.5034], ["Sn", 0.4382, 0.4568, 0.5223], ["O", 0.9637, 0.2451, 0.6121], ["O", 0.9677, 0.0319, 0.467], ["Sc", 0.1803, 0.0077, 0.7827], ["O", 0.1316, 0.0088, 0.2562], ["O", 0.5069, 0.5563, 0.9301], ["O", 0.8505, 0.0377, 0.0622], ["O", 0.6546, 0.8093, 0.4688], ["O", 0.7323, 0.0961, 0.5228], ["O", 0.166, 0.4378, 0.9866], ["O", 0.3778, 0.0309, 0.1719], ["Sn", 0.3808, 0.1289, 0.5409], ["O", 0.8208, 0.9013, 0.614], ["O", 0.7788, 0.1435, 0.7487], ["O", 0.2465, 0.6639, 0.0668], ["O", 0.2132, 0.2332, 0.105], ["Sc", 0.3348, 0.6372, 0.2239], ["O", 0.0906, 0.2834, 0.8136], ["O", 0.8182, 0.0005, 0.3056], ["O", 0.7428, 0.5035, 0.0364], ["Sn", 0.0906, 0.134, 0.3778], ["Sc", 0.9302, 0.8369, 0.7294], ["O", 0.61, 0.1445, 0.3072], ["O", 0.0046, 0.6113, 0.9924], ["Sn", 0.0843, 0.5265, 0.1155], ["O", 0.767, 0.3228, 0.2453], ["Sc", 0.6613, 0.2531, 0.6228], ["O", 0.6718, 0.195, 0.0272], ["O", 0.8769, 0.6821, 0.8309], ["Sc", 0.0758, 0.2693, 0.9974], ["O", 0.1551, 0.8832, 0.0775], ["O", 0.8254, 0.5682, 0.3795], ["Sn", 0.7754, 0.159, 0.3593], ["O", 0.9741, 0.3695, 0.1151], ["O", 0.888, 0.254, 0.9283], ["O", 0.2815, 0.1565, 0.6887], ["O", 0.7592, 0.376, 0.7162], ["O", 0.5318, 0.8541, 0.6655], ["O", 0.0084, 0.8019, 0.399], ["Sc", 0.3111, 0.9625, 0.3221], ["O", 0.59, 0.5607, 0.4952], ["O", 0.7042, 0.7636, 0.0398], ["O", 0.0788, 0.7257, 0.6671], ["O", 0.5211, 0.3706, 0.6588], ["O", 0.237, 0.6569, 0.8303], ["Sc", 0.1897, 0.4611, 0.4189], ["Sc", 0.4583, 0.9532, 0.7856], ["Sc", 0.8413, 0.6617, 0.0044], ["Sn", 0.8754, 0.4096, 0.3725], ["O", 0.4914, 0.7084, 0.1475], ["O", 0.2643, 0.3962, 0.5731], ["Sc", 0.0526, 0.629, 0.8273], ["Sn", 0.9155, 0.3096, 0.7628], ["O", 0.439, 0.9869, 0.4482], ["Sc", 0.5445, 0.1232, 0.1507], ["O", 0.5179, 0.1004, 0.6484], ["Sc", 0.2661, 0.7185, 0.6579], ["O", 0.0232, 0.6353, 0.2307], ["O", 0.0325, 0.0025, 0.6979], ["O", 0.1972, 0.4921, 0.2416], ["Sc", 0.321, 0.535, 0.9621], ["Sn", 0.7764, 0.8995, 0.165], ["O", 0.9762, 0.4857, 0.7473], ["Sc", 0.3086, 0.3434, 0.2099], ["O", 0.7294, 0.3189, 0.4616], ["O", 0.4727, 0.28, 0.1979], ["O", 0.6098, 0.952, 0.146], ["O", 0.09, 0.8428, 0.865], ["O", 0.2526, 0.7917, 0.2821], ["O", 0.1941, 0.2867, 0.3533], ["O", 0.6548, 0.6113, 0.7365], ["Sn", 0.5502, 0.8352, 0.0252], ["O", 0.3887, 0.489, 0.1165], ["O", 0.0151, 0.4799, 0.4632], ["O", 0.237, 0.0718, 0.4516], ["Sc", 0.6782, 0.635, 0.3539], ["Sn", 0.2453, 0.8048, 0.9487], ["Sc", 0.8161, 0.5587, 0.7081], ["O", 0.9442, 0.243, 0.3571], ["O", 0.1041, 0.088, 0.9508], ["O", 0.3112, 0.9914, 0.915], ["Sn", 0.8944, 0.0736, 0.6211], ["O", 0.2972, 0.8938, 0.7062], ["O", 0.3686, 0.5042, 0.3734], ["Sn", 0.0771, 0.8103, 0.2303]]}, "run_times": ["r²SCAN and HSE06 on the channel's crystal in our DFT code (8 atoms): 8 s on 16 vCPUs (Intel Xeon).", "melt, quench and vibrations of the glass with PET-MAD, 6 runs (108 atoms): 2,103 to 2,204 s each on 4 vCPUs (AMD EPYC).", "r²SCAN relaxation of the glass in our DFT code, 6 runs (108 atoms): 97 to 537 s each on 16 vCPUs (AMD EPYC).", "levels of the glass in our DFT code, once with HSE06 and twice with dielectric-dependent PBE0, 6 runs (108 atoms): 332 to 601 s each on 16 vCPUs (AMD EPYC, Intel Xeon).", "melt and quench of the insulator on the channel with PET-MAD, 10 runs (280 atoms): 701 to 1,412 s each on 16 vCPUs (AMD EPYC, Intel Xeon).", "r²SCAN relaxation of the stack in our DFT code, 10 runs (376 atoms): 295 to 664 s each on 16 vCPUs (AMD EPYC, Intel Xeon)."]}